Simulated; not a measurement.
{"formula": "KCuZrS3", "space_group": "Cmcm", "property": "doping limits", "method": {"name": "r²SCAN supercells of the charged native defects, at one k-point, corrected for their size, and set against HSE06's band edges", "program": "VASP 6.6.1, with our DFT code for the band edges and the permittivity, and pydefect 0.10.1 for the correction", "known_error": "Where two crystals' limits differed by 0.75 eV or more, the one with the lower value had reached the higher measured carrier density in 26 of 26 p-type pairs, mostly against three oxides, and 36 of 47 n-type ones, and in wide gaps the limits can be too hopeful by 0.7 eV or more."}, "notes": ["The limits are from vacancies of K, Cu, Zr and S; interstitial K, Cu, Zr and S; the antisites S on K, S on Cu, S on Zr, K on S, Cu on S, Zr on S, Zr on K, Zr on Cu, K on Zr and Cu on Zr. Net charges are in brackets, with any spin. With its electrons paired, each is taken at its usual charges, or, if it has none, at growing charges of both signs, up to one that is too great for it, and beyond 4 only as far as its ions' full charges lead. Unpaired electrons are tried where one of those states has a level for them. A listed state needn't be the defect's stable one anywhere in the gap, and at a high charge may include carriers that the host traps beside it. The supercell has 60 atoms, and its images lie 9.8 Å apart. There, at one mean-value k-point, away from Γ, VASP relaxed 96 defect structures with PBEsol, and then, with r²SCAN, each defect's best at each charge that it held. A relaxation stops, often at its first step in the second functional, once it is predicted to gain under 4 meV more in the first or 8 meV in the second, and that gain is counted. One that runs out of steps may have up to 50 meV left. The size correction (after Kumagai and Oba) uses a static permittivity of 7 to 56 by axis.", "A limit is the Fermi level at which the first of these native defects costs nothing, and says nothing of whether a dopant dissolves or is shallow.", "The remaining notes are on the crystal's structure and ground state.", "r²SCAN puts Cu's and Ag's filled d levels too high, so such a compound's gap is typically 0.6 to 1.1 eV too narrow, and can close."], "values": {"host_band_gap_eV": 1.49, "p_type_limit_above_valence_band_eV": -0.55, "n_type_limit_below_conduction_band_eV": -0.14, "growth_for_these_limits": "the best for each doping", "are_only_lower_bounds": true}, "structure": {"cell": {"a": 3.753, "b": 14.108, "c": 9.807}, "sites": [["K", "4c", 0, 0.2557, 0.25], ["Cu", "4c", 0, 0.5342, 0.25], ["Zr", "4a", 0, 0, 0], ["S", "4c", 0, 0.9368, 0.25], ["S", "8f", 0, 0.379, 0.5544]], "relaxed_in": "r²SCAN", "starting_structure": "a calculated one from the Materials Project"}, "ground_state": {"method": "r²SCAN", "program": "our DFT code", "energy_above_hull_meV_per_atom": 0, "magnetic_order": "none"}, "notes_on_the_results": {"notes": ["Aligned by the mean electrostatic potential, HSE06's valence-band top lies 0.52 eV below r²SCAN's, and its conduction-band bottom 0.11 eV above r²SCAN's, whose gap is 0.86 eV with the supercell's settings. The chemical potentials are bounded by the crystal's competing phases, calculated in our DFT code with r²SCAN at 0 K. Any lower form of its own formula is ignored.", "p-type limit: −0.55 eV, counted from the valence-band top into the gap, and so inside the band. Only with the Fermi level there would interstitial Cu (+) and Zr on Cu (3+) cost nothing. This is in the growth that favours p-type doping most, with chemical potentials, counted from the elements at 0 K, of −2.50 eV for K, −0.62 eV for Cu, −5.84 eV for Zr and 0.00 eV for S, in equilibrium with elemental S and solid KS₃ from the Materials Project.", "In that growth, with the Fermi level at the valence-band top, the formation energies, in the order in which the donors would pin it, are 0.55 eV for interstitial Cu (+), 1.64 eV for Zr on Cu (3+), 1.38 eV for the S vacancy (2+), 2.32 eV for Zr on K (3+), 2.36 eV for S on Cu (3+), 2.53 eV for K on S (3+), 3.77 eV for interstitial Zr (4+), 2.63 eV for Zr on Cu (2+, spin 1/2), 4.31 eV for interstitial Zr (3+, spin 1/2), 8.72 eV for Zr on S (6+), 3.16 eV for Zr on K (2+, spin 1/2), 1.60 eV for S on K (+), 8.34 eV for Zr on S (5+, spin 1/2), 3.41 eV for K on S (2+, spin 1/2), 7.26 eV for Zr on S (4+), 2.10 eV for interstitial K (+), 2.19 eV for S on Cu (+), 7.81 eV for Zr on S (3+, spin 1/2), 3.61 eV for Cu on S (+), 8.70 eV for Zr on S (2+) and 4.39 eV for K on S (+). Where a defect costs more at a greater charge, by these energies it never takes that charge with the Fermi level in the gap. For a lower form of Zr on S (6+) there is only a rough estimate from PBEsol, by which it would pin the Fermi level later. Interstitial Cu (+) has 3 S at 2.27 Å.", "n-type limit: −0.14 eV, counted from the conduction-band bottom into the gap, and so inside the band. Only with the Fermi level there would the Cu vacancy (−) cost nothing. By HSE06's edges that is too near the edge to tell whether n-type doping is hindered. This is in the growth that favours n-type doping most, with chemical potentials, counted from the elements at 0 K, of −1.41 eV for K, 0.00 eV for Cu, −2.30 eV for Zr and −1.75 eV for S, in equilibrium with elemental Cu, solid KZr₂S₄ (structure by analogy) and solid K₂ZrS₃ (structure by analogy).", "In that growth, with the Fermi level at the conduction-band bottom, the formation energies, in the order in which the acceptors would pin it, are 0.14 eV for the Cu vacancy (−), 0.56 eV for the K vacancy (−), 2.29 eV for the Zr vacancy (4−), 1.83 eV for K on Zr (3−), 2.16 eV for Cu on Zr (3−), 3.36 eV for the Zr vacancy (3−, spin 1/2), 2.50 eV for Cu on Zr (2−, spin 1/2), 4.85 eV for S on K (3−), 3.52 eV for interstitial S (2−), 4.49 eV for S on K (2−, spin 1/2), 5.54 eV for S on Zr (2−), 3.31 eV for S on K (−) and 3.42 eV for interstitial S (−, spin 1/2). Where a defect costs more at a greater charge, by these energies it never takes that charge with the Fermi level in the gap. Around the Cu vacancy (−), its 4 nearest S (at first 2.28 to 2.33 Å away) move by under 0.05 Å on average.", "S on K (3+), S on K (2+), S on Cu (2+), S on Zr (2+), S on Zr (+), Cu on S (3+) and Cu on S (2+) are left out, since each doesn't hold that charge here, and takes electrons from the valence band or from distant atoms. The S vacancy (2−), the S vacancy (−), S on Zr (4−), S on Zr (3−), K on S (−), Cu on S (−), Zr on S (2−) and Zr on S (−) are left out, since each doesn't hold that charge here, and gives electrons to the conduction band or to distant atoms. Whether a defect holds a charge was tested only in PBEsol or r²SCAN, so a state that is left out might be held with the Fermi level between r²SCAN's band edge and HSE06's. Both limits lie beyond r²SCAN's own band edges, so such a state could pin the Fermi level sooner. Cu on K wasn't calculated, being neutral at the ions' usual charges. But such an added ion may take another charge, so a limit may be too hopeful. A hole or an electron in a wide orbital that is made of a band's own states is taken to move with that band's edge from r²SCAN to HSE06. The formation energies above include that change, which is 0.52 eV for the Zr vacancy (3−, spin 1/2)."]}, "run_times": {"this_property": ["Our DFT code, r²SCAN single point (12 atoms, 48 k-points): 14 s on 4 vCPUs (Intel Xeon Platinum 8375C).", "Our DFT code, HSE06 single point with band energies (12 atoms, 81 k-points, bands at 2 k-points): 2.0 min on 16 vCPUs (Intel Xeon).", "Our DFT code, r²SCAN single point with band energies (12 atoms, 80 k-points, bands at 4 k-points): 18 s on 4 vCPUs (Intel Xeon).", "Our DFT code, r²SCAN DFPT Γ-point phonons, permittivity and Born charges with their ground state (12 atoms, 120 k-points, 675-point k-mesh for the density and further k-points of its own for the field's response): 2.8 min on 16 vCPUs (AMD EPYC).", "pydefect, finite-size charge corrections, 130 runs: 2 to 4 s each on 4 vCPUs, summing to 5.8 min.", "Its runs, timed or not, include those on the perfect crystal, and any on an element, but not those behind its hull of competing phases."]}}